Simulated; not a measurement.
{"formula": "W3MoTe2Se6", "space_group": "P-6m2", "property": "electric field gradients and quadrupole couplings", "method": {"name": "r²SCAN+rVV10", "program": "dft", "known_error": "In our tests on 74 crystals, 83 quadrupole couplings of various elements lay typically 10% from the measured ones, and within 25% four times in five, though small ones can be far off."}, "notes": ["The gradients are for atoms at rest. Vzz is the tensor's principal value of largest size. A coupling is the size of eQVzz/h, for the isotope's tabulated quadrupole moment Q (Stone, IAEA, INDC(NDS)-0833, 2021). A site's number counts its element's sites in the structure's order.", "Spin–orbit coupling is left out, which can move the gradients at and beside W and Te. In our tests it moved some heavy elements' by next to nothing, and Bi's in Bi₂Se₃ by over half.", "We haven't compared a gradient at W1 and W2 with measurement, so the known error doesn't cover it.", "The remaining notes are on the crystal's structure and ground state.", "Without spin–orbit coupling, a narrow gap in r²SCAN+rVV10 of a compound of Sb, Te, Hg or Tl can be too wide as well as too narrow."], "caution": "The crystal's structure or ground state is in some doubt; see the notes after the results.", "structure": {"cell": {"a": 3.354, "c": 26.874}, "sites": [["W", "1a", 0, 0, 0], ["W", "2h", "1/3", "2/3", 0.2429], ["Mo", "1b", 0, 0, 0.5], ["Te", "2h", "1/3", "2/3", 0.4305], ["Se", "2g", 0, 0, 0.1816], ["Se", "2g", 0, 0, 0.3042], ["Se", "2h", "1/3", "2/3", 0.0613]], "relaxed_in": "r²SCAN+rVV10", "starting_structure": "a calculated one from the Alexandria database"}, "values": {"sites": {"W1": {"Vzz_1e21_V_per_m2": -19.0, "asymmetry": 0.0}, "W2": {"Vzz_1e21_V_per_m2": -19.0, "asymmetry": 0.0}, "Mo": {"Vzz_1e21_V_per_m2": -2.95, "asymmetry": 0.0, "Vzz_axis": "along c", "isotope": "95Mo", "quadrupole_coupling_size_MHz": 1.57, "highest_NQR_line_MHz": 0.471}, "Te": {"Vzz_1e21_V_per_m2": -19.4, "asymmetry": 0.0}, "Se1": {"Vzz_1e21_V_per_m2": -9.39, "asymmetry": 0.0}, "Se2": {"Vzz_1e21_V_per_m2": -9.09, "asymmetry": 0.0}, "Se3": {"Vzz_1e21_V_per_m2": -9.39, "asymmetry": 0.0}}}, "ground_state": {"method": "r²SCAN+rVV10", "program": "dft", "energy_above_hull_meV_per_atom": 26, "magnetic_order": "none"}, "notes_on_the_results": {"notes": ["By Löwdin's projections, Mo's d orbitals hold 5.52 electrons, and dxy + dx²−y² − (dxz + dyz)/2 − dz² is +0.08, with z along the axis of Vzz. These counts move charge from anions to cations, so they compare only between sites with like neighbours, and to about 0.03 electron. A positive imbalance makes Vzz more positive, but uneven p orbitals, which aren't counted, often outweigh it.", "The remaining notes are on the crystal's structure and ground state.", "Learned potentials relaxed some other structures of this formula and put them higher, and DFT didn't calculate them, so one may still be lower."]}, "run_times": {"this_property": ["r²SCAN+rVV10 single point with electric field gradients (12 atoms, 242 k-points): 39 s on 4 vCPUs (AMD EPYC).", "r²SCAN+rVV10 single point (12 atoms, 242 k-points): 48 s on 4 vCPUs (AMD EPYC).", "Together these used 5.8 vCPU-minutes."]}}